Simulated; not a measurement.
{"material": "amorphous SiO₂/largely crystalline HfO₂ with an oxide layer of 75% B and 25% Pm", "family": "dipole layers between amorphous silica and largely crystalline hafnia", "design": {"dopant": "B", "codopant": "Pm", "share": 25}, "added_cations_1e14_per_cm2": {"B": 5.44, "Pm": 1.81}, "method": "Learned potentials made this structure. NEP89 quenched the two films, and PET-MAD relaxed them, and then, with every mass set to 25 u, melted the middle of the stack at 5000 K, held it at 3200 K for 4.5 ps, cooled it to 1400 K in 9 ps and then to 100 K, and relaxed it. r²SCAN in our DFT code at 500 eV (PAW, Γ point, dipole correction) then relaxed it for up to 12 steps, towards 0.12 eV/Å. Atoms tagged 0 stayed where the potentials put them, and those tagged 2 moved as one body. The undoped stacks' and crystalline oxides' values were calculated beforehand in our DFT code, with the same PAW files. A threshold shift is the vacuum step of a blank, which is the same stack with a layer of HfO₂, less this stack's. The learned potential is poor for open 4f shells, so it melted La in place of Pm, and only the DFT relaxation tells the two apart. There Pm is trivalent, with its 4f electrons held in the core, so their levels are left out of the gap.", "check_against_measurements": "This method missed its check: for six elements, differences between mean shifts were 0.32 V off, where 0.25 was allowed and predicting no change gives 0.44. That supports a large change's direction, and not its size. The other quantities are unchecked. No measured shift was compared for B. No measured shift was compared for Pm.", "limits": "There is no silicon channel, gate metal or fixed charge, and the layer was put at the interface by hand. The potentials have no explicit long-range electrostatics. PET-MAD's energies favour large dipoles more than r²SCAN's do, so it probably exaggerates differences between layers. The slab's free faces can set its gap. The melt's height is fixed by an assumed volume for each oxide, which the added thickness mostly repeats.", "note": "This is one small glass. Its step scatters from glass to glass by 0.6 to 1.2 V, depending on the layer, so only the mean of many is a prediction. A state's shares are as our DFT code divides it among the atoms, and another division would give other shares.", "caution": "Some of these results are doubtful; see the notes after them.", "zero_of_the_shifts": "The blank only adds HfO₂ to HfO₂, which should shift nothing, yet its vacuum step lies 0.26 ± 0.05 V from that of the stack with no layer, for an unknown cause. So the zero of these shifts is unsure by about that much, and those from the blank were mostly more negative than the measured ones.", "threshold_shift_of_all_cells_V": {"mean": -0.311, "standard_error": 0.077, "cells": 128, "mean_from_the_stack_with_no_layer": -0.047}, "r2SCAN": {"vacuum_step_hafnia_less_silica_eV": -0.373, "slab_gap_eV": 4.092, "highest_filled_state_shares": {"Si": 0.0, "O": 0.94, "Hf": 0.02, "Pm": 0.01, "B": 0.02}, "lowest_empty_state_shares": {"Si": 0.28, "O": 0.67, "Hf": 0.01, "Pm": 0.03, "B": 0.01}, "threshold_shift_V": -0.478, "largest_force_left_eV_per_angstrom": 0.089, "dopants": {"B": {"effective_coordination_number": 2.9, "oxygen_bond_angstrom": 1.37, "share_of_its_oxygens_on_Si": 0.19, "share_of_its_oxygens_on_Hf": 0.5}, "Pm": {"effective_coordination_number": 4.05, "oxygen_bond_angstrom": 2.324, "share_of_its_oxygens_on_Si": 0.6, "share_of_its_oxygens_on_Hf": 0.1}}, "Si_O_Si_bridges": 43, "oxygens_on_one_Si": 9, "O_O_bonds": 0}, "structure_from_the_learned_potentials": {"cell_angstrom": [10.5, 10.5, 29.0], "elements": "Si O Si O O O O O O Si O O O O Si Si O Si O Si O O O O Si O Si Si O O Si O O Si Si Si O O O Si O Si O O O Si Si Si Si O O O O O O O O O O O Si Si O O Si O O Si O O O O O O O Hf Hf O O Hf O O O Hf O O Hf O Hf O O Hf O Hf O O Hf Hf O O Hf O O Hf O O O O Hf Hf Hf O O O O O Hf O Hf O O O O O O O O Hf Hf O O O Hf Hf Hf O O O O O O Hf Hf O O O Pm O B B O O O B O Pm B B O O B O O O", "tags": "00010100001101010001111001111001111101100101001000011001000111011110001111212111112121212121211111221211212122221112212222211211122122121222122211111111111111111111", "positions_angstrom": [[9.522, 5.212, 6.683], [1.116, 10.161, 7.894], [8.882, 2.516, 6.677], [8.656, 9.546, 16.379], [2.77, 6.05, 5.851], [6.574, 4.083, 12.434], [8.828, 3.955, 5.9], [6.67, 3.954, 9.249], [2.35, 8.626, 5.969], [1.227, 9.735, 6.304], [9.342, 7.378, 15.007], [8.44, 5.739, 13.136], [7.623, 1.512, 6.41], [4.168, 8.356, 10.284], [9.323, 7.994, 6.623], [3.316, 4.428, 9.449], [2.025, 3.406, 5.588], [4.542, 7.228, 9.134], [2.175, 1.933, 7.639], [3.701, 1.21, 12.854], [7.609, 1.793, 13.373], [0.933, 1.66, 10.002], [2.72, 2.15, 11.977], [5.944, 7.46, 8.315], [6.15, 8.318, 6.935], [6.015, 9.99, 10.085], [8.136, 7.162, 13.951], [10.17, 8.129, 9.694], [3.204, 0.272, 9.415], [8.635, 5.38, 8.051], [1.447, 2.0, 6.182], [8.332, 8.607, 10.045], [6.215, 2.011, 11.038], [8.358, 7.47, 11.247], [7.714, 5.022, 11.828], [1.483, 2.719, 11.138], [1.71, 0.561, 5.461], [4.254, 3.153, 9.723], [7.15, 6.408, 11.101], [3.375, 7.465, 6.419], [9.518, 6.581, 5.841], [6.397, 2.454, 12.608], [7.717, 8.217, 6.515], [4.165, 5.79, 9.823], [3.365, 7.484, 8.045], [2.111, 4.739, 6.565], [9.373, 8.108, 16.475], [8.258, 4.146, 9.026], [6.875, 0.624, 7.576], [3.033, 4.495, 7.86], [9.944, 7.774, 8.129], [4.967, 2.097, 13.276], [1.014, 4.535, 13.373], [5.924, 9.937, 7.028], [8.842, 2.826, 8.274], [8.456, 0.428, 11.079], [4.935, 7.755, 5.964], [0.576, 4.932, 7.063], [10.242, 9.147, 5.935], [0.752, 9.006, 10.378], [7.648, 10.152, 9.986], [5.777, 2.682, 9.656], [5.98, 1.523, 8.568], [9.774, 6.876, 10.697], [4.362, 10.011, 10.294], [8.658, 4.33, 10.642], [8.388, 8.253, 12.678], [1.67, 0.915, 8.792], [10.326, 1.927, 6.305], [8.086, 10.448, 8.421], [1.978, 4.086, 10.358], [4.074, 10.438, 11.851], [6.769, 0.892, 17.9], [5.379, 9.125, 15.714], [1.517, 4.547, 23.534], [1.586, 10.015, 17.949], [8.522, 5.992, 22.004], [10.221, 0.528, 18.117], [8.712, 8.679, 19.589], [10.315, 7.313, 19.283], [10.491, 5.568, 18.008], [1.044, 9.983, 13.612], [6.765, 2.156, 21.528], [10.314, 2.157, 19.286], [1.51, 2.104, 23.472], [5.98, 3.319, 17.47], [3.266, 3.4, 23.111], [1.495, 6.225, 19.94], [6.767, 3.406, 23.115], [1.549, 3.355, 19.18], [5.02, 9.798, 23.531], [3.251, 2.13, 19.422], [10.264, 7.399, 21.513], [3.065, 7.439, 19.399], [8.435, 1.046, 19.897], [1.394, 8.683, 19.509], [8.277, 10.159, 18.292], [4.99, 10.194, 17.313], [6.77, 10.126, 21.718], [8.523, 9.804, 23.529], [6.665, 2.255, 19.373], [3.27, 4.87, 21.719], [3.666, 3.339, 17.453], [7.014, 7.375, 19.337], [10.266, 10.126, 21.707], [8.54, 3.365, 18.96], [3.265, 2.149, 21.523], [4.516, 8.122, 13.727], [5.02, 0.741, 22.009], [10.27, 8.653, 23.097], [1.518, 0.738, 21.996], [10.258, 2.153, 21.517], [1.52, 0.946, 19.883], [4.957, 3.58, 19.831], [8.599, 6.082, 19.866], [8.518, 2.111, 23.48], [5.02, 5.989, 22.007], [1.652, 10.252, 15.93], [3.271, 8.652, 23.101], [6.78, 7.404, 21.522], [3.273, 7.398, 21.518], [3.272, 10.122, 21.71], [5.014, 4.55, 23.539], [0.244, 2.67, 12.252], [3.511, 8.81, 18.01], [1.519, 7.356, 23.466], [5.039, 1.025, 19.878], [1.639, 4.562, 17.496], [8.554, 4.996, 17.778], [8.529, 7.36, 23.479], [6.769, 4.877, 21.725], [6.385, 8.994, 18.408], [8.518, 0.745, 22.002], [1.519, 5.984, 22.0], [4.901, 4.9, 18.401], [5.013, 2.107, 23.484], [8.895, 4.142, 16.001], [5.025, 7.357, 23.477], [8.519, 4.555, 23.536], [10.268, 4.871, 21.715], [5.012, 6.534, 19.817], [6.775, 8.654, 23.107], [10.265, 3.4, 23.107], [1.521, 9.798, 23.522], [4.873, 1.514, 16.287], [1.652, 5.045, 15.591], [2.567, 8.291, 12.618], [0.232, 3.007, 16.974], [4.857, 2.646, 16.94], [0.346, 3.385, 13.472], [3.174, 5.893, 17.997], [6.686, 7.461, 14.54], [6.655, 5.761, 18.033], [1.864, 10.457, 14.63], [0.263, 8.268, 17.328], [9.38, 0.478, 13.115], [9.966, 3.326, 15.876], [5.474, 8.264, 14.651], [3.031, 0.606, 14.176], [3.197, 0.745, 18.007], [1.509, 5.464, 14.312], [8.55, 7.143, 17.517], [10.292, 2.787, 14.578], [1.826, 6.662, 13.828]]}, "structure_after_r2SCAN": {"cell_angstrom": [10.5, 10.5, 29.0], "elements": "Si O Si O O O O O O Si O O O O Si Si O Si O Si O O O O Si O Si Si O O Si O O Si Si Si O O O Si O Si O O O Si Si Si Si O O O O O O O O O O O Si Si O O Si O O Si O O O O O O O Hf Hf O O Hf O O O Hf O O Hf O Hf O O Hf O Hf O O Hf Hf O O Hf O O Hf O O O O Hf Hf Hf O O O O O Hf O Hf O O O O O O O O Hf Hf O O O Hf Hf Hf O O O O O O Hf Hf O O O Pm O B B O O O B O Pm B B O O B O O O", "tags": "00010100001101010001111001111001111101100101001000011001000111011110001111212111112121212121211111221211212122221112212222211211122122121222122211111111111111111111", "positions_angstrom": [[9.522, 5.212, 6.683], [1.116, 10.161, 7.894], [8.882, 2.516, 6.677], [8.616, 9.812, 15.66], [2.77, 6.05, 5.851], [6.408, 4.116, 12.274], [8.828, 3.955, 5.9], [6.67, 3.954, 9.249], [2.35, 8.626, 5.969], [1.227, 9.735, 6.304], [9.244, 7.417, 14.666], [8.249, 5.764, 12.986], [7.623, 1.512, 6.41], [4.162, 8.371, 10.256], [9.323, 7.994, 6.623], [3.307, 4.423, 9.448], [2.025, 3.406, 5.588], [4.542, 7.228, 9.134], [2.175, 1.933, 7.639], [3.636, 1.217, 12.747], [7.522, 1.921, 13.394], [0.873, 1.645, 9.945], [2.621, 2.144, 11.91], [5.944, 7.46, 8.315], [6.15, 8.318, 6.935], [6.039, 9.966, 10.049], [7.929, 7.188, 13.75], [10.186, 8.064, 9.694], [3.209, 0.274, 9.376], [8.635, 5.38, 8.051], [1.447, 2.0, 6.182], [8.382, 8.617, 9.957], [6.246, 1.969, 11.002], [8.257, 7.446, 11.108], [7.579, 5.024, 11.692], [1.395, 2.719, 11.07], [1.71, 0.561, 5.461], [4.257, 3.158, 9.73], [7.059, 6.384, 10.879], [3.375, 7.465, 6.419], [9.518, 6.581, 5.841], [6.325, 2.496, 12.556], [7.717, 8.217, 6.515], [4.149, 5.792, 9.817], [3.365, 7.484, 8.045], [2.111, 4.739, 6.565], [9.262, 8.352, 15.986], [8.258, 4.146, 9.026], [6.875, 0.624, 7.576], [3.033, 4.495, 7.86], [9.944, 7.774, 8.129], [4.869, 2.142, 13.15], [0.663, 4.678, 13.124], [5.924, 9.937, 7.028], [8.842, 2.826, 8.274], [8.456, 0.34, 11.187], [4.935, 7.755, 5.964], [0.576, 4.932, 7.063], [10.242, 9.147, 5.935], [0.9, 8.798, 10.323], [7.68, 10.162, 10.008], [5.778, 2.681, 9.65], [5.98, 1.523, 8.568], [9.708, 6.839, 10.68], [4.387, 10.017, 10.245], [8.638, 4.318, 10.629], [8.141, 8.272, 12.498], [1.67, 0.915, 8.792], [10.326, 1.927, 6.305], [8.086, 10.448, 8.421], [1.94, 4.08, 10.303], [4.072, 10.462, 11.775], [6.689, 1.146, 17.29], [5.268, 9.367, 15.258], [1.362, 4.743, 22.948], [1.416, 10.282, 17.515], [8.367, 6.188, 21.418], [10.025, 0.75, 17.592], [8.533, 8.968, 19.12], [10.112, 7.602, 18.773], [10.205, 5.916, 17.46], [0.917, 10.114, 13.186], [6.61, 2.352, 20.942], [10.145, 2.4, 18.719], [1.355, 2.299, 22.885], [5.872, 3.597, 16.915], [3.11, 3.595, 22.524], [1.351, 6.378, 19.26], [6.612, 3.602, 22.528], [1.43, 3.614, 18.766], [4.865, 9.993, 22.944], [3.113, 2.38, 18.833], [10.108, 7.595, 20.927], [2.922, 7.687, 18.832], [8.264, 1.259, 19.309], [1.245, 8.896, 19.042], [8.136, 10.382, 17.721], [4.835, 10.484, 16.819], [6.615, 10.322, 21.131], [8.367, 10.0, 22.942], [6.529, 2.482, 18.797], [3.115, 5.066, 21.132], [3.549, 3.587, 16.955], [6.832, 7.663, 18.793], [10.111, 10.321, 21.121], [8.329, 3.633, 18.49], [3.109, 2.345, 20.936], [4.357, 8.097, 13.444], [4.865, 0.936, 21.422], [10.114, 8.849, 22.51], [1.362, 0.933, 21.41], [10.103, 2.349, 20.93], [1.362, 1.161, 19.278], [4.834, 3.812, 19.28], [8.404, 6.329, 19.303], [8.363, 2.307, 22.894], [4.865, 6.184, 21.421], [1.159, 10.566, 15.508], [3.116, 8.847, 22.514], [6.625, 7.6, 20.936], [3.118, 7.593, 20.932], [3.116, 10.318, 21.124], [4.859, 4.745, 22.952], [0.125, 2.681, 12.106], [3.336, 9.095, 17.494], [1.364, 7.552, 22.88], [4.882, 1.216, 19.227], [1.422, 4.977, 17.241], [8.32, 5.253, 17.318], [8.374, 7.556, 22.893], [6.614, 5.072, 21.139], [6.211, 9.292, 17.911], [8.362, 0.94, 21.416], [1.364, 6.179, 21.414], [4.768, 5.152, 17.85], [4.857, 2.302, 22.898], [8.718, 4.324, 15.588], [4.87, 7.553, 22.891], [8.364, 4.75, 22.949], [10.113, 5.066, 21.128], [4.857, 6.764, 19.263], [6.62, 8.85, 22.52], [10.11, 3.596, 22.52], [1.365, 9.993, 22.935], [4.752, 1.78, 15.79], [1.408, 5.227, 15.29], [2.395, 8.413, 12.371], [0.005, 3.276, 16.741], [4.732, 2.924, 16.419], [0.143, 3.459, 13.263], [3.082, 6.189, 17.412], [6.504, 7.487, 14.385], [6.474, 6.078, 17.441], [1.634, 10.589, 14.272], [0.119, 8.528, 16.863], [9.159, 0.469, 13.333], [9.783, 3.503, 15.585], [5.306, 8.345, 14.338], [2.936, 0.534, 14.015], [3.002, 1.016, 17.397], [1.218, 5.627, 14.011], [8.333, 7.556, 17.069], [10.156, 2.833, 14.386], [1.542, 6.804, 13.473]]}, "notes_on_the_results": {"known_limit": "Where our DFT code holds a lanthanide's 4f shell in the core, it uses pslibrary's PAW files with an added f projector. That projector was set by agreement with VASP, so a repeat in VASP isn't wholly independent. "}, "run_times": ["melt and quench of 2 cells with the learned potential PET-MAD, 64 runs (164 atoms): 3,337 to 7,454 s each on 4 vCPUs (AMD EPYC).", "r²SCAN relaxation in our DFT code, 128 runs (164 atoms): 127 to 736 s each on 16 vCPUs (AMD EPYC, Intel Xeon).", "HSE06 single point in our DFT code, 4 runs (164 atoms): 388 to 731 s each on 16 vCPUs (AMD EPYC, Intel Xeon)."]}